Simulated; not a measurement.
{"step": "HCOOH* → CHOH* + O*", "covered_by": "Me-amd*, 4 in the cell, or 2.4 a nm²", "abbreviations": {"Me-amd": "N,N'-dimethylacetamidinate, C4H9N2"}, "face": "Ru(10-15)", "about": "Part of a network of reactions for the thermal atomic layer deposition of Ru on itself. The slab was cut from the crystal at rev-vdW-DF2's lattice (a = 2.711, c = 4.276 Å), and is 7.2 Å thick, with its lowest 50% of atoms held. It has narrow (0001) terraces, between steps of both close-packed sorts. In rev-vdW-DF2's tests of this slab with Cl, CO and an adatom, a finer k-mesh than the energies' moved an energy of adsorption by up to 0.01 eV (0.6%), a wider cell (where the site was the same) by 0.01 eV (0.6%), and more held layers by 0.13 eV (7.0%), where the percentages are of those energies' mean size.", "method": "Plane-wave PAW DFT in our DFT code. rev-vdW-DF2 made the structures and vibrations, from starts that learned potentials proposed, and r²SCAN+rVV10, optB88-vdW and RPBE are single points on those structures. optB88-vdW is close kin to rev-vdW-DF2, so their agreement shows little. RPBE has no dispersion, so it binds large fragments too weakly, to the slab and to each other. A star marks what is adsorbed. Energies are electronic, with no zero-point energy unless they say so. PET-MAD ran with D3 dispersion. The slab is Ru100, with its lowest 50 atoms held, in a cell of 1.69 nm² by 25 Å, with a dipole correction. Its k-mesh is 2×2 shifted for structures and 2×2 shifted for energies, which are extrapolated from a Gaussian smearing of 0.2 eV. Each energy had a search for lower electronic states. rev-vdW-DF2's also tested for a magnet, and the other methods have spin only where it found one. In a bond or a structure the slab's atoms are marked (s) and the layer's (l), and z is from the slab's highest atom under the layer alone. Atoms count as bonded within 1.22 times the sum of their covalent radii plus 0.1 Å, and hollows of different stacking aren't told apart. Wavenumbers are with the slab held still, so by the reduced mass the stretch of a bond to one of its atoms is too low, by up to about half where that atom is much the lighter. The layer is held still too, so the stretch of a heavy atom's bond to one of its light atoms can be several times too low. The layer's copies are spectators, and whatever the equation names is added to them. Every structure has that same count, which stay whole on the slab but are arranged anew, and its energy is taken against the layer alone, as its own search arranged it, which needn't be the lowest way. What is added can squeeze the spectators into the rest of a small cell, which can cost more than on a wide face at this coverage. Only a metal atom that is added, bare or in a complex, may bond to spectators, and not if one of its ligands is their like. Any other bond to one counts as another species, and so as another step. Whether such a layer would form, or last at a process's temperature, isn't tested here. Each reactant and product is at its lowest found, in a cell of its own with the whole layer.", "the_layer_alone_in_rev-vdW-DF2": {"copies_by_their_bonds": {"N to 1 Ru (×2)": 4}}, "search": "The learned potential PET-MAD began 18 scans and 40 guesses with the bonds half made, tried tops in 80 further arrangements of the spectators, and refined the lowest. DFT tried 3 of its lowest paths, and a lower one may exist. Moves between sites, of the spectators too, are taken to be faster than the step.", "known_errors": ["Against 15 barriers of small molecules on Ru, Rh, Ir and NiAl, derived from measurements (three are those of functionals that match molecular beams, one of them RPBE), the mean absolute error was 0.41 eV (46% of the mean size) in rev-vdW-DF2, 0.50 (55%) in r²SCAN+rVV10, 0.35 (39%) in optB88-vdW and 0.16 (18%) in RPBE. On average rev-vdW-DF2 put the 7 from the gas 0.56 eV (77%) too low, the 5 splittings on the surface 0.29 eV (31%) too low and the 3 recombinations 0.28 eV (22%) too high. In rev-vdW-DF2, 29 differences between them of over 0.2 eV (0.87 on average) were 58% off, and 86% had the right sign. So rev-vdW-DF2 missed our pass mark (0.2 eV and 25%, with differences under 50% off and 85% right in sign). RPBE met it. Trends between faces are barely tested. No measured case had a halogen, a precursor or a large ligand, or was on Mo or a silicide.", "That check is of clean faces. Among spectators only two values were checked, water's binding among O on Ru and CO's barrier to burning among O on Rh (with 0.44 of a layer, against the measured 0.5), and the mean absolute error was 0.18 eV (20% of the mean size) in rev-vdW-DF2, 0.33 (37%) in r²SCAN+rVV10, 0.18 (21%) in optB88-vdW and 0.27 (30%) in RPBE. These are too few for a pass.", "A lower arrangement may exist. A fragment that is no step's reactant has seldom had such a start.", "Of 161 random states and tops on covered faces, a search twice as long from another seed found one lower by over 0.1 eV for 29 (18%), by 1.12 eV at most, and only a higher one for 25. It found one for 1 of the 2 that had none.", "In 14 random cases with no spin in the narrower cells, VASP's r²SCAN+rVV10 gave the saddles' heights over their two ends within 0.008 eV of this program's on average (1.0% of their mean size), and 0.04 eV at worst."], "outcome": "The top is a saddle that was converged on DFT's forces, with a negative curvature along its mode. DFT relaxations from its two sides gave the structures before and after it. Those could stop at 0.05 eV/Å, so either may be a shelf and no true minimum.", "top_above_the_reactants_eV": {"covered": {"rev-vdW-DF2": 0.6, "r²SCAN+rVV10": 0.53, "optB88-vdW": 0.67, "RPBE": 1.38, "range": "0.85 eV, 107% of their mean size (0.14 eV without RPBE)"}, "clean": {"rev-vdW-DF2": 0.75, "r²SCAN+rVV10": 0.86, "optB88-vdW": 0.74, "RPBE": 0.87}}, "top_above_the_free_molecule_eV": {"covered": {"rev-vdW-DF2": -0.19, "r²SCAN+rVV10": -0.39, "optB88-vdW": -0.17, "RPBE": 1.51, "range": "1.90 eV, 336% of their mean size (0.22 eV without RPBE)", "signs": "differ, but only by RPBE's"}, "clean": {"rev-vdW-DF2": -0.56, "r²SCAN+rVV10": -0.74, "optB88-vdW": -0.55, "RPBE": 0.35}}, "top_above_the_products_eV": {"covered": {"rev-vdW-DF2": 1.36, "r²SCAN+rVV10": 1.55, "optB88-vdW": 1.3, "RPBE": 0.96, "range": "0.59 eV, 46% of their mean size (0.25 eV without RPBE)"}, "clean": {"rev-vdW-DF2": 1.34, "r²SCAN+rVV10": 1.44, "optB88-vdW": 1.33, "RPBE": 1.44}}, "reaction_energy_eV": {"covered": {"rev-vdW-DF2": -0.76, "r²SCAN+rVV10": -1.01, "optB88-vdW": -0.63, "RPBE": 0.42, "range": "1.43 eV, 203% of their mean size (0.38 eV without RPBE)", "signs": "differ, but only by RPBE's"}, "clean": {"rev-vdW-DF2": -0.59, "r²SCAN+rVV10": -0.57, "optB88-vdW": -0.59, "RPBE": -0.57}}, "rise_of_the_top_from_the_clean_face_eV": {"rev-vdW-DF2": 0.37, "r²SCAN+rVV10": 0.35, "optB88-vdW": 0.38, "RPBE": 1.16, "range": "0.81 eV, 143% of their mean size (0.03 eV without RPBE)", "signs": "agree"}, "rates": {"about": "By transition-state theory, at kT/h over the highest in free energy of the top and the two sides, with no tunnelling, diffusion or count of equivalent paths. Where two fragments meet, a constant is per site, and is to be multiplied by both coverages. The adsorbate's atoms vibrate harmonically on a rigid slab, with imaginary modes and those under 50 cm⁻¹ raised to that, which understates the entropy of what is loosely bound. They leave out the layer's own vibrations and the entropy of its arrangements.", "°C": [200, 300, 400], "forward": {"rev-vdW-DF2_zero_point_change_to_the_top_eV": -0.06, "rev-vdW-DF2_prefactor_over_the_top_at_300_°C_per_s": "1.2e+12", "log10_rate_constant_per_s": {"rev-vdW-DF2": [6.3, 7.3, 8.1], "r²SCAN+rVV10": [7.0, 7.9, 8.6], "optB88-vdW": [5.5, 6.7, 7.5], "RPBE": [-1.9, 0.5, 2.3], "range": [8.9, 7.4, 6.3], "range_without_RPBE": [1.5, 1.2, 1.1]}}, "backward": {"rev-vdW-DF2_zero_point_change_to_the_top_eV": -0.01, "rev-vdW-DF2_prefactor_over_the_top_at_300_°C_per_s": "6.1e+12", "log10_rate_constant_per_s": {"rev-vdW-DF2": [-1.6, 0.9, 2.7], "r²SCAN+rVV10": [-3.6, -0.7, 1.3], "optB88-vdW": [-1.0, 1.4, 3.1], "RPBE": [2.6, 4.4, 5.7], "range": [6.2, 5.1, 4.4], "range_without_RPBE": [2.6, 2.1, 1.8]}}, "from_the_gas": {"about": "Of an ideal gas that is trapped at every collision, and then either leaves or takes this step, on 15 sites a nm². It assumes a free way to where the path begins, which may be a ready hole in the layer, so the real chance may be orders of magnitude lower.", "collisions_per_site_and_s_at_10_Pa": [12000.0, 11000.0, 10000.0], "log10_chance_per_collision_if_the_way_in_is_free": {"rev-vdW-DF2": [-2.1, -2.4, -2.6], "r²SCAN+rVV10": [-0.3, -0.7, -1.1], "optB88-vdW": [-2.3, -2.6, -2.7], "RPBE": [-20.1, -17.3, -15.3], "range": [19.8, 16.6, 14.2], "range_without_RPBE": [2.0, 1.9, 1.6]}}}, "in_rev-vdW-DF2": {"apart": {"HCOOH*": "O to 1 Ru", "CHOH*": "C to 2 Ru", "O*": "O to 2 Ru"}, "along_the_path": {"before": {"eV_against_the_top_on_the_structures_mesh": -0.54, "parting_O1–C2_Å": 1.38, "bonded": "O to 2 Ru; C to 1 Ru"}, "top": {"eV_against_the_top_on_the_structures_mesh": 0.0, "parting_O1–C2_Å": 1.89, "bonded": "O to 2 Ru; C to 1 Ru"}, "after": {"eV_against_the_top_on_the_structures_mesh": -1.25, "parting_O1–C2_Å": 2.84, "bonded": "O to 2 Ru; C to 2 Ru"}}, "at_the_top": {"bonds_to_the_slab_Å": {"O1–Ru(s)": [1.92, 2.06], "C2–Ru(s)": [2.02]}, "own_bonds_Å": {"C2–H3": 1.1, "C2–O4": 1.31, "O4–H5": 1.01}, "bader_charge_e": -0.77, "bader_charges_e": {"O1": -0.84, "C2": 0.62, "H3": 0.05, "O4": -1.11, "H5": 0.52}, "work_function_eV": {"the_layer_alone": 2.95, "with_it": 2.91}, "wavenumbers_cm-1": "291i 75 122 241 278 315 410 510 640 958 1162 1236 1336 2836 2974", "to_the_nearest_spectators_Å": ["O4–H(l) 2.68", "C2–H(l) 2.81", "O4–H(l) 3.67"], "structure_Å": "O1 0.00 0.00 1.42; C2 0.02 -1.85 1.81; H3 0.54 -1.68 2.77; O4 -1.15 -2.40 2.02; H5 -1.58 -2.63 1.13; Ru(s) -0.53 1.18 0.00; Ru(s) 0.86 -1.29 0.06; H(l) -3.40 -3.48 3.01; H(l) 1.20 -4.10 3.00; H(l) -4.56 -1.04 2.19"}}, "notes": ["Some of the clean face's values are from a cell of another width.", "In RPBE the reactant lies above the free molecule at this structure, so barriers and rates from that state mean little there."], "doubts": ["The barrier to getting through the layer from the gas has no estimate here, and may be what limits this step.", "Some of these results are doubtful; see the notes after them."], "notes_on_the_results": {"doubts": ["In rev-vdW-DF2 1 of 5 starts of HCOOH* on the clean face didn't stay as they were. The lowest of those became COOH* + H*, 0.36 eV below the given state, which may be short-lived."]}, "run_times": ["a search for a fragment's layers with the learned potential PET-MAD (220 atoms): 7,335 s on 16 vCPUs (AMD EPYC).", "anneals by molecular dynamics, and relaxations with a learned potential, and not DFT (160 atoms): 135 s on one shared H100.", "relaxations with a learned potential, and not DFT (160 atoms): 3 s on one shared H100.", "rev-vdW-DF2 relaxation of a slab in our DFT code, 4 runs (160 atoms): 774 to 1,105 s each on 16 vCPUs (AMD EPYC).", "rev-vdW-DF2 single point on a slab in our DFT code, with a search for lower electronic states, 3 runs (160 to 165 atoms): 194 to 722 s each on 16 vCPUs (AMD EPYC, Intel Xeon).", "a search for a fragment's poses with the learned potential PET-MAD (105 atoms): 786 s on 16 vCPUs (AMD EPYC).", "a search for a step's saddles with the learned potential PET-MAD, 2 runs (105 to 165 atoms): 1,904 to 3,890 s each on 16 vCPUs (AMD EPYC, Intel Xeon).", "a search for a fragment's poses among spectators with the learned potential PET-MAD (165 atoms): 1,262 s on 16 vCPUs (AMD EPYC).", "rev-vdW-DF2 search for a saddle and its ends in our DFT code, with the learned potential PET-MAD choosing the steps (165 atoms): 2,458 s on 16 vCPUs (AMD EPYC).", "r²SCAN+rVV10 single point on a slab in our DFT code, with a search for lower electronic states, 2 runs (160 to 165 atoms): 316 to 360 s each on 16 vCPUs (AMD EPYC).", "optB88-vdW single point on a slab in our DFT code, with a search for lower electronic states, 2 runs (160 to 165 atoms): 80 to 310 s each on 16 vCPUs (AMD EPYC, Intel Xeon).", "RPBE single point on a slab in our DFT code, with a search for lower electronic states, 2 runs (160 to 165 atoms): 51 to 57 s each on 16 vCPUs (AMD EPYC).", "rev-vdW-DF2 force constants of an adsorbate by finite differences in our DFT code (165 atoms): 1,067 s on 16 vCPUs (AMD EPYC)."]}